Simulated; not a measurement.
{"formula": "SnSiSe3", "space_group": "P2_1/c", "property": "point defect", "of": {"defect": "Fe on Sn's site"}, "method": {"name": "r²SCAN+rVV10 supercell at one k-point, searched from several starting structures in PBEsol, corrected for its size, and set against HSE06's band edges", "program": "VASP 6.6.1, with our DFT code for the band edges and the permittivity, and pydefect 0.10.1 for the correction", "known_error": "Twenty-nine levels of Ti to Cu, nearly all in tetrahedral semiconductors, were 0.2 eV from measured ones on average, but both in gaps of over 3.5 eV were 0.8 too high; formation energies were 0.5 eV off for Schottky and Frenkel pairs, nearly all in halides, and a like calculation of neutral oxygen vacancies was 0.8 eV off."}, "notes": ["Charges from +2 to −4 were calculated, in a supercell of 60 atoms whose images lie 10.9 Å apart. There, at one mean-value k-point, away from Γ, VASP relaxed 40 defect structures with PBEsol, and then, with r²SCAN+rVV10, the best at each charge that the defect held. A relaxation stops, often at its first step in the second functional, once it is predicted to gain under 4 meV more in the first or 8 meV in the second, and that gain is counted. One that runs out of steps may have up to 50 meV left. The size correction (after Kumagai and Oba) uses a static permittivity of 9 to 29 by axis.", "An electron that might trap itself beside it wasn't sought. Only the nearest neighbours are listed, so longer bonds may be left out.", "The remaining notes are on the crystal's structure and ground state.", "The gap in r²SCAN+rVV10 is typically 20 to 30% too narrow, by our tests."], "caution": "Some of these results are doubtful; see the notes after them.", "values": {"stable_charges": null, "transition_levels": null, "formation_energy_with_fermi_level_at_valence_band_top_eV": null, "formation_energy_with_fermi_level_in_mid_gap_eV": null}, "structure": {"cell": {"a": 7.502, "b": 10.893, "c": 7.007, "beta": 105.83}, "sites": [["Sn", "4e", 0.1307, 0.0617, 0.2821], ["Si", "4e", 0.3125, 0.7151, 0.4887], ["Se", "4e", 0.0481, 0.6756, 0.9072], ["Se", "4e", 0.23, 0.5156, 0.4224], ["Se", "4e", 0.5102, 0.7237, 0.8065]], "relaxed_in": "r²SCAN+rVV10", "starting_structure": "a calculated one from the Alexandria database"}, "ground_state": {"method": "r²SCAN+rVV10", "program": "our DFT code", "energy_above_hull_meV_per_atom": 10, "magnetic_order": "none"}, "notes_on_the_results": {"notes": ["The band edges are HSE06's, by our DFT code, 2.2 eV apart. Aligned by the mean electrostatic potential, HSE06's valence-band top lies 0.17 eV below r²SCAN+rVV10's, and its conduction-band bottom 0.19 eV above r²SCAN+rVV10's, whose gap is 1.84 eV with the supercell's settings. These values leave out spin–orbit coupling, which narrows the ground state's gap by 0.04 eV. Unless it is said below, a deep level stays put while those edges move, so its depth changes by that edge's shift.", "The defect's levels aren't settled, since at a charge of −3 and −4 the whole cell rearranged. Started from the same rearrangement, the perfect supercell gains nothing that matters in PBEsol, so the rearrangement is the defect's own, and reaches too far for this cell.", "The study goes on without counting those runs of the defect, so none of the numbers below is settled. As the Fermi level rises through the gap, the defect's charge goes from +1 to 0, then −1, then −2. (+1/0) lies 0.29 eV above the valence-band top and 1.92 eV below the conduction-band bottom. (0/−1) lies 1.64 eV above the valence-band top and 0.57 eV below the conduction-band bottom. (−1/−2) lies 2.14 eV above the valence-band top and 0.07 eV below the conduction-band bottom.", "At a charge of 0, with four unpaired electrons and 93% of the atoms' spin on one Fe, it has 5 Se at 2.44 to 3.23 Å, where Sn had 5 Se at 2.74 to 3.28 Å, and lies 0.8 Å off the site. At a charge of −1, with three unpaired electrons and 96% of the atoms' spin on one Fe, it has 5 Se at 2.44 to 3.44 Å, where Sn had 5 Se at 2.74 to 3.28 Å, and lies 0.8 Å off the site. At a charge of +1, with five unpaired electrons and 83% of the atoms' spin on one Fe, it has 5 Se at 2.38 to 3.08 Å, where Sn had 5 Se at 2.74 to 3.28 Å, and lies 0.9 Å off the site. At a charge of −2, with four unpaired electrons and 89% of the atoms' spin on one Fe, it has 4 Se at 2.34 to 2.78 Å and 1 Si at 2.41 Å, where Sn had 5 Se at 2.74 to 3.28 Å (of which 1 Se is now 3.60 Å away), and lies 1.3 Å off the site, and one Se atom has moved 1.1 Å away from the defect's site.", "Formation energy, not settled: 0.92 eV with the Fermi level in mid-gap (0.63 eV at the valence-band top and 0.28 eV at the conduction-band bottom), under the conditions of growth that favour the defect most, with chemical potentials, counted from the elements at 0 K, of −0.39 eV for Fe and −0.58 eV for Sn, in equilibrium with solid SnSe from the Materials Project and solid FeSe from the Materials Project. These energies put the crystal 10 meV per atom above its competing phases of other formulas, which is within the functional's error, so it is taken as level with them, which narrows the chemical potentials' range or fixes them.", "At a charge of −1 the defect can capture a hole from the valence-band top, which frees 1.64 eV. Its luminescence isn't settled, since its levels aren't, so these numbers are only for information. The atoms then move, by 3.7 amu^½ Å in mass-weighted distance, and give 0.24 eV to phonons, so the emission peaks at 1.40 eV. Of that relaxation, 0.12 eV is the correction for the cell's size, mostly for the ions' polarisation beyond it. The motion and its forces are only those within the cell. By the forces that set off that motion, the phonons' mean energy is 27 meV, and so the Huang–Rhys factor is 9.0. That makes the band 0.19 eV wide at half its height in the cold, and 0.27 eV at 300 K. The two states' parabolas cross 2.0 eV up, which is the classical barrier to capture without light. Any error in HSE06's gap passes into these energies.", "At a charge of −2, −3 and −4 at least one starting structure didn't settle, or rearranged the whole cell, and is left out. Where Fe has a partly filled d or f shell, its levels are less sure, since r²SCAN misplaces such a shell. That near the conduction-band bottom, and at so high a charge, (−1/−2) may not lie in the gap at all, given the error of the correction for the cell's size.", "These further numbers aren't settled. States at a charge of −3 and −4 aren't counted, since the whole cell rearranged. If they are counted, then by r²SCAN+rVV10's own states, at +2, +1, 0, −1, −2, −3 and −4, (−1/−4) lies 0.39 eV below the conduction-band bottom, and the uncounted state at a charge of −3 misses being stable by 0.18 eV."]}, "run_times": {"this_property": ["Our DFT code, r²SCAN single point (20 atoms, 20 k-points): 14 s on 4 vCPUs (AMD EPYC).", "Our DFT code, r²SCAN single point (20 atoms, 90 k-points): 15 s on 16 vCPUs (AMD EPYC).", "Our DFT code, r²SCAN single point with band energies, 6 runs (20 atoms): from 10 s (20 k-points, bands at 15 k-points) to 21 s (20 k-points, bands at 62 k-points) on 16 vCPUs, summing to 86 s.", "Our DFT code, r²SCAN single point with band energies (20 atoms, 20 k-points, bands at 4 k-points): 18 s on 4 vCPUs (AMD EPYC).", "Our DFT code, HSE06 single point with band energies (20 atoms, 20 k-points, bands at 4 k-points): 3.2 min on 32 vCPUs (Intel Xeon).", "Our DFT code, r²SCAN DFPT Γ-point phonons, permittivity and Born charges with their ground state (20 atoms, 36 k-points, further k-points of its own for the field's response): 4.3 min on 16 vCPUs (Intel Xeon).", "pydefect, finite-size charge corrections, 46 runs: 2 to 4 s each on 4 vCPUs, summing to 1.9 min.", "Its runs, timed or not, include those on the perfect crystal, and any on an element, but not those behind its hull of competing phases."]}}